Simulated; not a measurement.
{"formula": "Sr2MnPt4Ge3", "space_group": "P-4m2", "property": "relaxed structure and formation energy", "method": {"name": "r²SCAN", "program": "our DFT code", "known_error": "On magnetic metals in our tests, it missed measured formation enthalpies by 0.08 eV per atom and volumes by 2% on average. Its competing phases and elements may have used any of our builds. Put on one zero, their energies agreed within 0.13 meV per atom in nine of ten, but about one magnetic run in fifty ended in another state."}, "notes": ["A learned potential took the relaxation's first steps, and DFT finished it. No distortion of lower symmetry was looked for, except any that an order of spins or orbitals brings, so the crystal may be unstable against one.", "The values with spin–orbit coupling rest on a further run, with no atom moved and the spins started along c. All the others leave it out. In our tests on six compounds, our DFT code and VASP differed by 0.01 eV per atom on average in the coupling's effect on the formation energy.", "The hull is built from a list of measured and predicted phases of these elements, in the same method. Most of those were relaxed by a learned potential and then loosely by DFT, which in a few left the potential's cell as it was.", "In our tests the cohesive energies of 22 transition metals missed by 0.4 eV per atom on average, and a compound carries its elements' errors in proportion.", "The states at the Fermi level are averaged over about 0.1 eV.", "A label such as Pt1 counts that element's sites, in the structure's order.", "Our list of phases has no other structure of this formula, so none was compared.", "r²SCAN can give a metal moments that are too large, or that the real one lacks, and can choose the wrong order."], "values": {"formation_energy_eV_per_atom": -0.838, "energy_above_hull_meV_per_atom": 42, "cohesive_energy_eV_per_atom": 4.96, "band_gap_eV": 0.0, "states_at_fermi_level_per_eV_per_atom": 0.42, "unenhanced_sommerfeld_coefficient_mJ_per_K2_per_mol_of_atoms": 0.99, "density_g_per_cm3": 10.34, "volume_Å3_per_atom": 19.72, "magnetic_order": "antiferromagnetic", "kind_of_order_is_decided_in_this_method": true, "net_moment_μB_per_formula_unit": 0.0, "formation_energy_with_spin_orbit_eV_per_atom": -0.815, "band_gap_with_spin_orbit_eV": 0.0, "states_at_fermi_level_with_spin_orbit_per_eV_per_atom": 0.41, "dimensions_of_bonding": 3, "is_polar": false, "nearest_neighbours_Å": {"Pt–Ge": 2.5, "Mn–Pt": 2.57, "Sr–Pt": 3.34}, "neighbours": {"Sr": "8 Pt (4 at 3.34 and 4 at 3.36 Å), 6 Ge (4 at 3.35 and 2 at 3.38 Å) and 2 Mn at 3.38 Å [1 more Ge at 3.82 Å]", "Mn": "4 Pt at 2.57 Å, 4 Ge at 3.11 Å and 4 Sr at 3.38 Å [distorted cuboctahedron]", "Pt1 and Pt2": "4 Ge at 2.54 Å, 4 Pt at 3.11 Å and 4 Sr at 3.36 Å", "Pt3": "3 Ge (1 at 2.50 and 2 at 2.57 Å), 2 Mn at 2.57 Å and 4 Sr at 3.34 Å", "Ge1": "4 Pt at 2.57 Å, 4 Mn at 3.11 Å and 4 Sr at 3.38 Å [distorted cuboctahedron]", "Ge2": "5 Pt (1 at 2.50 and 4 at 2.54 Å) and 4 Sr at 3.35 Å [1 more Sr at 3.82 Å]"}, "lowest_mixture_of_other_formulas": [{"formula": "SrPt2Ge2", "space_group": "P2_1/c", "share_of_atoms": 0.5, "formation_energy_eV_per_atom": -0.858, "structure_is_by_analogy": true}, {"formula": "SrPtGe", "space_group": "P2_13", "share_of_atoms": 0.3, "formation_energy_eV_per_atom": -0.996, "structure_is_from": "the Materials Project"}, {"formula": "MnPt", "space_group": "P4/mmm", "share_of_atoms": 0.2, "formation_energy_eV_per_atom": -0.76, "structure_is_from": "the Materials Project"}], "energy_above_that_mixture_meV_per_atom": 42}, "structure": {"cell": {"a": 4.392, "c": 10.221}, "sites": [["Sr", "2g", 0, 0.5, 0.2516], ["Mn", "1a", 0, 0, 0], ["Pt", "1c", 0.5, 0.5, 0.5], ["Pt", "1d", 0, 0, 0.5], ["Pt", "2g", 0, 0.5, 0.8699], ["Ge", "1b", 0.5, 0.5, 0], ["Ge", "2g", 0, 0.5, 0.6258]], "relaxed_in": "r²SCAN", "before_relaxation": {"source": "a calculated one from the Alexandria database", "space_group": "P-4m2", "cell": {"a": 4.374, "c": 10.522}, "sites": [["Sr", "2g", 0, 0.5, 0.2503], ["Mn", "1a", 0, 0, 0], ["Pt", "1c", 0.5, 0.5, 0.5], ["Pt", "1d", 0, 0, 0.5], ["Pt", "2g", 0, 0.5, 0.8655], ["Ge", "1b", 0.5, 0.5, 0], ["Ge", "2g", 0, 0.5, 0.6266]]}}, "notes_on_the_results": {"notes": ["The formation energy is relative to fcc Sr (ferromagnetic in r²SCAN, unlike the real metal; the moments lower that metal by about 8 meV per Sr atom), antiferromagnetic δ-Mn (lower in r²SCAN than its usual form), fcc Pt and diamond Ge."]}, "run_times": {"relaxation_and_ground_state": ["The learned potential PET-OMat, first guess at the structure, which DFT may not use (10 atoms): 11 s on 4 vCPUs (AMD EPYC).", "Our DFT code, r²SCAN single point, 3 runs (10 atoms, spin-polarised): from 19 s (64 k-points) to 40 s (432 k-points) on 4 vCPUs (AMD EPYC), summing to 84 s.", "Our DFT code, r²SCAN single point, 6 runs (20 atoms, spin-polarised): from 20 s (128 k-points, light settings) to 43 s (243 k-points) on 16 vCPUs (AMD EPYC), summing to 2.8 min.", "Our DFT code, r²SCAN relaxation, 2 runs (spin-polarised, 6 steps): 24 s (10 atoms, 196 k-points) and 47 s (20 atoms, 100 k-points) on 16 vCPUs (AMD EPYC).", "Our DFT code, r²SCAN single point with band energies (20 atoms, 243 k-points, bands at 60 k-points, spin-polarised): 68 s on 16 vCPUs (AMD EPYC).", "Our DFT code, r²SCAN single point with density of states (20 atoms, 75 k-points, 600-point k-mesh for the density of states, spin-polarised): 46 s on 16 vCPUs (AMD EPYC).", "Our DFT code, r²SCAN+SOC single point with density of states (20 atoms, 75 k-points, 600-point k-mesh for the density of states): 85 s on 16 vCPUs (AMD EPYC).", "Together these used 2.0 vCPU-hours."]}}